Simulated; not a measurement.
{"material": "A free film of rock salt (Fm-3m) AlN with (110) faces, 10 layers of cations thick, in a 2×2 cell, at its crystal's own lattice, with 2 × (HF taken up) on each face of the cell", "series": ["A free film of a compound in the phase rock salt (Fm-3m) with (110) faces, 10 layers of cations thick, in a 2×2 cell, at its crystal's own lattice, with 2 × (HF taken up) on each face of the cell. What changes is the compound.", "A free film of rock salt (Fm-3m) AlN with (110) faces, 10 layers of cations thick, in a 2×2 cell, at its crystal's own lattice, with both faces ended alike. What changes is the ending."], "method": "Plane-wave PAW DFT in VASP 6.6.1, with static nuclei and a 600 eV cutoff, on a neutral periodic film of Al40N40F4H4 with 14 Å of vacuum and a dipole correction. It was cut from the crystal's r²SCAN+rVV10 structure (indexed on a cell of 4.030, 4.030 and 4.030 Å at 90.0°, 90.0° and 90.0°), with a face of 5.699 × 8.060 Å at 90.0°. Energies are on a 3×1 k-mesh that is shifted off Γ. Levels are on a 3×2 one with Γ, which can miss a band's edge, and so are HSE06's energies, as differences from r²SCAN+rVV10's. One-shot HSE06 is HSE06's energy and levels on r²SCAN+rVV10's orbitals, without self-consistency. There is no vibrational energy, substrate or electrode. The learned potential PET-MAD, with an electrostatic term of ours, relaxed 483 arrangements of a face on 1 cut of the crystal, with the inside held, and then 39 whole films. It also relaxed 2 starts made from the forms that like films take at another thickness or strain, in a smaller cell or in a like compound. With steps from PET-MAD, r²SCAN+rVV10 relaxed 3 structures, and this is the lowest that keeps the phase. The others ended +0.09 and +0.17 eV from it. No larger cell was searched, and no other phase unless this film or a like one fell into it. Its cations were cut only as they can be in the face's smallest cell. Every atom was free, with no symmetry. The other functionals' values are single points on that structure and on its crystal's. By our own marks, a film keeps its phase if at most a twentieth of its middle layers' bonds break, as few are new, and as vectors they lie within 0.35 Å of the crystal's on average. A bond that moves by over 1.2 Å counts as broken.", "known_errors": ["We have no measured energy for this sort of ending.", "The crystals' ionisation energies in HSE06, one-shot or self-consistent, against 9 from photoemission on oxides and GaN: 7% off on average (our mark is 10%), and 3 are too large in size; the changes between them are 71% off (mark 50%), and 24 of 27 go the right way. This missed our marks.", "A search with twice the effort, from another seed, found a lower form, by over 0.02 J/m², in 3 of 34 films with an ending or moved ions that keep their phase. The largest gain was 0.09 J/m², or 8% of their mean surface energy.", "The records give the forms so found, but a film with no such start may have missed as much.", "With hydrogen on the faces, the levels depend on which of several nearly tied arrangements is lowest. In 33 of our first 94 watered films with several forms, those within 0.1 eV of each other differed by over 0.5 eV in the vacuum's step, and by up to 1.9 eV, or 30% of an ionisation energy.", "In PBEsol, Quantum ESPRESSO's energies for each area differ from VASP's by 1.1% on average, in 82 of our bare films.", "On average over the 39 of our bare AlN films that had both, one-shot HSE06 differs from self-consistent HSE06 by 0.2% in the energy for each area, +0.12 eV (+1.9%) in the ionisation energy and +0.01 eV (+0.3%) in the gap."], "thickness_at_the_crystal's_density_nm": 1.42, "r²SCAN+rVV10_phase": "Of the 144 bonds that its middle has as cut, it has broken 0, and it has made 0 new. As vectors they lie 0.03 Å from the crystal's. The coordination there is 6.0. So it keeps its phase.", "energies": {"about": "The film's energy over that of its crystal and the gases, for the area of its two faces, so it's their mean. The cell takes up 4 HF, as free molecules at 0 K.", "surface_energy_J_per_m2": {"r²SCAN+rVV10": 0.823, "r²SCAN": 0.617, "PBEsol": 0.751, "LDA": 0.65, "one-shot HSE06": 0.71, "spread_as_percent_of_the_main_value": 25}, "the_compound's_usual_phase": "wurtzite (P6₃mc)", "the_film's_energy_over_that_phase's_crystal_and_the_gases_meV_per_cation": {"r²SCAN+rVV10": 407.1, "r²SCAN": 419.4, "PBEsol": 314.8, "LDA": 281.3, "one-shot HSE06": 416.2}, "its_own_crystal's_part_of_that_meV_per_cation": {"r²SCAN+rVV10": 289.1, "r²SCAN": 331.0, "PBEsol": 207.2, "LDA": 188.1, "one-shot HSE06": 314.4}, "coverage": "4.35 × (HF taken up) per nm²", "energy_of_the_change_from_the_bare_film_eV": {"for": "each (HF taken up)", "r²SCAN+rVV10": -4.291, "r²SCAN": -4.203, "PBEsol": -3.834, "LDA": -4.217, "one-shot HSE06": -4.039, "methods_agree_on_the_sign": "yes"}}, "r²SCAN+rVV10_stress": {"about": "The film's stress beyond its crystal's, as the mean of its two faces. It's positive where a face would shrink, and x is along the cell's first axis.", "surface_stress_N_per_m": {"xx": -4.52, "yy": -0.27, "xy": 0.0}}, "levels_eV": {"the_top's_vacuum_over_the_bottom's": {"r²SCAN+rVV10": 0.0, "r²SCAN": 0.0, "PBEsol": 0.0, "LDA": 0.0}, "about_the_edges": "Against the vacuum beside each face. The film's own edges are its last filled and first empty levels, wherever in the film they lie. The crystal's edges are those of the bulk, placed by the mean potential at the middle layers' cations, so they leave out surface states and confinement.", "the_film's_own_edges": {"r²SCAN+rVV10": {"top": {"ionisation_energy": 5.01, "electron_affinity": 2.26}, "bottom": {"ionisation_energy": 5.01, "electron_affinity": 2.26}, "gap": 2.75}, "one-shot HSE06": {"top": {"ionisation_energy": 5.62, "electron_affinity": 2.1}, "bottom": {"ionisation_energy": 5.62, "electron_affinity": 2.1}, "gap": 3.52}}, "the_crystal's_edges": {"r²SCAN+rVV10": {"top": {"ionisation_energy": 5.26, "electron_affinity": -0.3}, "bottom": {"ionisation_energy": 5.26, "electron_affinity": -0.3}, "gap": 5.56}, "one-shot HSE06": {"top": {"ionisation_energy": 5.81, "electron_affinity": -0.17}, "bottom": {"ionisation_energy": 5.81, "electron_affinity": -0.17}, "gap": 5.98}}, "change_in_the_crystal's_ionisation_energy_from_the_bare_film_as_the_faces'_mean": {"r²SCAN+rVV10": -0.25, "one-shot HSE06": -0.26, "methods_agree_on_the_sign": "yes"}}, "r²SCAN+rVV10_structure": {"about": "Coordinations are Hoppe's effective ones, with their weighted bond lengths. An anion's charge is Bader's, with its hydrogens'. A face's anions are those down to 1.2 Å under its outer layer of cations.", "space_group_within_0.05_A": "P-1", "its_cut_leaves_two_like_faces": true, "the_crystal": {"coordination": 6.0, "bond_A": 2.015, "bader_charge_e": 2.47, "anions": ["4 N on 6 cations at 2.01 Å, -2.47 e"]}, "layers_of_cations_from_the_top": {"coordination": [4.3, 5.9, 6.0, 6.0, 6.0, 6.0, 6.0, 6.0, 5.9, 4.3], "bond_A": [1.886, 2.003, 2.014, 2.014, 2.015, 2.015, 2.014, 2.014, 2.003, 1.886], "bader_charge_e": [2.43, 2.46, 2.47, 2.47, 2.47, 2.47, 2.47, 2.47, 2.46, 2.43]}, "spacings_between_them_A": [1.276, 1.507, 1.389, 1.446, 1.409, 1.446, 1.389, 1.507, 1.276], "their_changes_from_the_crystal's_percent": [-10.4, 5.7, -2.5, 1.5, -1.1, 1.5, -2.5, 5.8, -10.4], "each_face's_anions_and_any_foreign_ones_inside": {"top": ["2 F on 2 cations at 1.86 Å, -0.89 e", "2 N on 4 cations at 1.88 Å, -2.36 e", "2 NH on 3 cations at 1.94 Å, -1.60 e"], "bottom": ["2 F on 2 cations at 1.86 Å, -0.89 e", "2 N on 4 cations at 1.88 Å, -2.36 e", "2 NH on 3 cations at 1.94 Å, -1.60 e"]}, "cell_A": [[5.699, 0.0, 0.0], [0.0, 8.06, 0.0], [0.0, 0.0, 29.3]], "fractional_positions": {"F": "0.2491 0.0017 0.7613; 0.7489 0.0017 0.7613; 0.9989 0.7509 0.2387; 0.4988 0.7509 0.2387", "H": "0.4990 0.2451 0.7515; 0.9992 0.7580 0.7514; 0.7489 0.9945 0.2486; 0.2490 0.5074 0.2485", "Al": "0.9991 0.0387 0.7220; 0.4990 0.9643 0.7220; 0.4991 0.5140 0.7096; 0.9991 0.4890 0.7095; 0.7471 0.2510 0.6722; 0.2511 0.2510 0.6722; 0.2471 0.7519 0.6722; 0.7511 0.7519 0.6722; 0.9992 0.0015 0.6226; 0.4991 0.0008 0.6226; 0.9991 0.5007 0.6190; 0.4992 0.5020 0.6190; 0.7501 0.2487 0.5735; 0.2483 0.2486 0.5735; 0.2501 0.7538 0.5733; 0.7483 0.7537 0.5733; 0.4990 0.0007 0.5245; 0.9994 0.0008 0.5245; 0.9990 0.5016 0.5236; 0.4994 0.5017 0.5236; 0.2490 0.2507 0.4764; 0.7494 0.2508 0.4764; 0.2494 0.7517 0.4755; 0.7490 0.7516 0.4755; 0.4983 0.9986 0.4267; 0.0000 0.9987 0.4267; 0.9982 0.5036 0.4265; 0.5000 0.5037 0.4265; 0.2490 0.2503 0.3810; 0.7491 0.2518 0.3810; 0.2492 0.7515 0.3774; 0.7490 0.7508 0.3774; 0.5010 0.0005 0.3278; 0.9969 0.0006 0.3278; 0.0010 0.5015 0.3278; 0.4969 0.5015 0.3277; 0.2490 0.2385 0.2904; 0.7490 0.2635 0.2904; 0.2489 0.7883 0.2780; 0.7489 0.7138 0.2780", "N": "0.4991 0.2844 0.7186; 0.9991 0.7185 0.7185; 0.9991 0.2655 0.7162; 0.4991 0.7375 0.7161; 0.2491 0.0014 0.6736; 0.7492 0.0014 0.6735; 0.7491 0.5014 0.6669; 0.2491 0.5014 0.6669; 0.4992 0.2488 0.6226; 0.9992 0.7537 0.6225; 0.9992 0.2489 0.6209; 0.4992 0.7537 0.6207; 0.2492 0.0012 0.5735; 0.7492 0.0012 0.5734; 0.7492 0.5013 0.5723; 0.2492 0.5013 0.5722; 0.4992 0.2509 0.5248; 0.9992 0.7515 0.5245; 0.9992 0.2509 0.5243; 0.4992 0.7515 0.5239; 0.2492 0.0009 0.4761; 0.7492 0.5015 0.4757; 0.7492 0.0009 0.4755; 0.2492 0.5015 0.4752; 0.4991 0.2511 0.4278; 0.9991 0.2511 0.4277; 0.9992 0.7512 0.4266; 0.4991 0.7512 0.4265; 0.2491 0.9987 0.3792; 0.7491 0.5036 0.3791; 0.7491 0.9986 0.3775; 0.2491 0.5036 0.3774; 0.4990 0.2510 0.3331; 0.9990 0.2511 0.3331; 0.9990 0.7510 0.3265; 0.4990 0.7510 0.3264; 0.2489 0.0150 0.2839; 0.7489 0.4870 0.2838; 0.7489 0.0339 0.2815; 0.2489 0.4681 0.2814"}}, "run_times": ["a crystal's r²SCAN+rVV10 relaxation in VASP, with steps from PET-MAD, 2 runs (2 to 4 atoms): 84 to 162 s each on 8 vCPUs (AMD EPYC).", "a search of the faces with the learned potential PET-MAD, 5 runs (20 to 88 atoms): 117 to 328 s each on 16 vCPUs (AMD EPYC, Intel Xeon).", "a film's r²SCAN+rVV10 relaxation in VASP, with steps from PET-MAD (20 atoms): 278 s on 16 vCPUs (AMD EPYC).", "a film's r²SCAN+rVV10 relaxation in VASP, with steps from PET-MAD, 3 runs (88 atoms): 563 to 571 s each on 32 vCPUs (AMD EPYC, Intel Xeon).", "relaxations with the learned potential PET-MAD, 5 runs (20 to 88 atoms): 31 to 80 s each on 8 vCPUs (AMD EPYC, Intel Xeon).", "a film's single points in VASP, in r²SCAN+rVV10, r²SCAN, PBEsol and the LDA, with Bader's charges by critic2 (88 atoms): 823 s on 32 vCPUs (AMD EPYC).", "a film's one-shot HSE06 single point in VASP, after one in r²SCAN+rVV10 (88 atoms): 890 s on 32 vCPUs (AMD EPYC).", "a crystal's single points in VASP, in r²SCAN+rVV10, r²SCAN, PBEsol and the LDA, with Bader's charges by critic2, 4 runs (2 to 8 atoms): 77 to 229 s each on 8 vCPUs (AMD EPYC).", "a crystal's one-shot HSE06 single point in VASP, after one in r²SCAN+rVV10, 4 runs (2 to 8 atoms): 55 to 192 s each on 8 vCPUs (AMD EPYC).", "a film's single points in VASP, in r²SCAN+rVV10, r²SCAN, PBEsol and the LDA, with Bader's charges by critic2 (20 atoms): 187 s on 16 vCPUs (Intel Xeon).", "a film's one-shot HSE06 single point in VASP, after one in r²SCAN+rVV10 (20 atoms): 200 s on 16 vCPUs (AMD EPYC).", "a film's HSE06 single point in VASP, after one in r²SCAN+rVV10 (20 atoms): 721 s on 32 vCPUs (AMD EPYC).", "a crystal's HSE06 single point in VASP, after one in r²SCAN+rVV10 (2 atoms): 517 s on 16 vCPUs (AMD EPYC).", "a molecule's r²SCAN+rVV10 relaxation in VASP, and its single points in the other functionals (2 atoms): 496 s on 16 vCPUs (AMD EPYC)."]}